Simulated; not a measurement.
{"material": "HfO2 with Ba on 3.12% of the cation sites and compensating vacancies on 1.56% of the O sites, stress-free", "series": ["Fluorite oxides with 1 Ba on cation sites and 1 anion vacancy, in a cell of 32 formula units, stress-free: the host changes", "HfO2 with 1 X on cation sites and 1 anion vacancy, in a cell of 32 formula units, stress-free: the element X changes", "HfO2 with n Ba on cation sites and n anion vacancies, in a cell of 32 formula units, stress-free: the number n changes"], "method": "Plane-wave PAW DFT in our DFT code, with static nuclei, in a neutral periodic cell of 32 formula units, Hf31BaO63. Structures were searched with the learned potential PET-MAD, which also proposed the steps, and relaxed on r²SCAN+rVV10's forces at the k-point (¼, ¼, ¼). Values in r²SCAN, PBEsol and LDA are each relaxed again in that functional, on its own lattice, and HSE06's are single points on the r²SCAN+rVV10 structures. Energies, gaps and charges are taken on four k-points that include Γ, after a search for lower electronic states, which also tries spin in the main method, and in the others if the gap is narrow. A gap is between the last filled and the first empty level there, a defect's included. The smooth cutoff is centred at 570 eV, or 510 eV in HSE06. The cell's edges are free and its angles held. The polar phase's long axis is a, its polar and spacer layers alternate along b, and its polar axis is c. Space groups are those of the pure oxides. The starting state was tested for a plateau by relaxing its atoms further, towards 0.001 eV/Å, and then its cell if they moved, and any fall of over 0.5 meV per formula unit was kept. The reversed states and any minimum on a route weren't tested so. The cations are in one fixed quasi-random arrangement. Coordinations are Hoppe's effective ones, with their weighted bond lengths. The dopants' and vacancies' sites aren't searched again in the reversed state, so it can differ in energy. Uniform reversal is a climbing elastic band on which the rows of anions along c are held in step, as is the ions' net shift along a and b. The atoms are otherwise free. A barrier is its top over the starting state. That top wasn't tested for a second unstable direction, so a lower way may lie beside it. The polarisation is half the charge that a reversal moves along c, by Berry phases. Those phases, and the images' and the reversed state's energies, are at (¼, ¼, ¼). The steepest slope is the field along c at which the band's own path would run downhill throughout. Nothing is relaxed in a field, so it only estimates the intrinsic coercive field. Real films switch by nuclei and moving walls, at lower fields. The free path holds no atoms, and its barrier depends on the cell's size. It was searched with PET-MAD, on which its way between the saddles rests. The other methods have only the saddle that is highest in the main one.", "known_errors": ["The checks against measurements give mean differences, for r²SCAN+rVV10 unless another method is named. Our marks were set beforehand. A value's is in brackets, and changes between compositions or stresses have to be within 50% of their size, with 80% going the right way.", "The polarisation by the tetragonal route, against spontaneous ones inferred from Y-doped HfO2 films: 12% off on 3 values (mark 20%). This met our marks.", "That polarisation, against √3 times the remanent one of (111) HfO2 films with Ce, Y or Zr: 2.1 times as large on 5 values (mark 20%); the changes are 46% off; 2 of 2 go the right way. This missed our marks. A remanent value counts only the part of a film that is polar and switches.", "The steepest slope of a uniform reversal's energy against its polarisation, on the route where it's least, against the coercive fields along c of (111) HfO2 films with Ce, Y or Zr: 7.7 times as large on 5 values (mark 50%). This missed our marks. Films switch by nuclei and moving walls.", "Barriers have no measured values. Other dopants weren't checked, nor the effects of vacancies or strain.", "VASP's r²SCAN+rVV10 differs by 4% on 22 barriers (of 74 meV per formula unit on average).", "In undoped crystals, on 24 barriers (of 106 meV per formula unit on average), the differences from the RPA are 5% for r²SCAN+rVV10, 7% for r²SCAN, 5% for PBEsol, 9% for LDA and 12% for HSE06.", "The free path is searched twice, the second time harder, and the lower sound one is kept. ", "Our DFT code warns that the Berry phases' mesh is coarse, but 2×2×4 k-points changed 15 polarisations by 0.3% at most.", "Another quasi-random arrangement of the dopants changed 48 uniform barriers by 11% on average, and 37 meV per formula unit at most."], "starting_state": {"r²SCAN+rVV10": {"a_b_c_A": [5.253, 5.019, 5.071], "volume_per_cation_site_A3": 33.42, "by_element": {"Ba": {"coordination": 6.9, "bond_A": 2.589, "bader_charge_e": 1.52}, "Hf": {"bond_A": 2.129, "bader_charge_e": 2.73}, "O": {"coordination": 3.3, "bond_A": 2.129, "bader_charge_e": -1.36}}, "mean_anion_shifts_from_fluorite_A": {"tetragonal_along_a": 0.351, "polar_along_c": 0.289, "antipolar_along_c": 0.29}}, "gap_eV": {"r²SCAN+rVV10": 4.49, "HSE06": 5.58}}, "uniform_reversal": {"by the tetragonal structure": {"motion": "The threefold oxygens go back through their fluorite sites, and the same layers end polar.", "barrier_meV_per_formula_unit": {"r²SCAN+rVV10": 85.6, "r²SCAN": 81.6, "PBEsol": 77.4, "LDA": 78.3, "HSE06": 75.1}, "polarisation_uC_per_cm2": {"r²SCAN+rVV10": 48.6, "r²SCAN": 46.7, "PBEsol": 49.0, "LDA": 51.3}, "steepest_slope_as_a_field_there_and_back_MV_per_cm": {"r²SCAN+rVV10": [15.9, 9.2], "r²SCAN": [15.3, 8.5], "PBEsol": [15.1, 9.1], "LDA": [15.2, 9.0]}, "reversed_state's_energy_meV_per_formula_unit": {"r²SCAN+rVV10": 53.6, "r²SCAN": 50.0, "PBEsol": 46.2, "LDA": 49.7}, "r²SCAN+rVV10": {"band": "It began as a straight one by the undistorted tetragonal structure, since a band by way of the relaxed tetragonal minimum was higher.", "anions'_mean_travel_against_the_cations_A": 0.529, "effective_charge_of_an_anion_over_that_travel_e": -1.95, "images": {"charge_switched_uC_per_cm2": [0.0, 6.3, 12.8, 20.0, 27.7, 36.2, 46.7, 57.4, 66.3, 76.1, 84.1, 91.0, 97.3], "energy_meV_per_formula_unit": [0.0, 7.6, 26.8, 50.3, 69.8, 80.2, 83.0, 84.6, 85.5, 82.5, 72.4, 59.5, 53.6], "largest_force_left_eV_per_A": 0.04}}, "top": {"r²SCAN+rVV10": {"a_b_c_A": [5.216, 5.078, 5.077], "volume_per_cation_site_A3": 33.62, "by_element": {"Ba": {"coordination": 7.2, "bond_A": 2.552, "bader_charge_e": 1.53}, "Hf": {"coordination": 6.3, "bond_A": 2.125, "bader_charge_e": 2.73}, "O": {"coordination": 3.2, "bond_A": 2.128, "bader_charge_e": -1.37}}, "mean_anion_shifts_from_fluorite_A": {"tetragonal_along_a": 0.291, "polar_along_c": -0.066, "antipolar_along_c": -0.053}}, "gap_eV": {"r²SCAN+rVV10": 4.5, "HSE06": 5.62}}}, "with the layers changing roles": {"motion": "The spacer layers turn polar as the polar ones turn into spacers. Halfway is the Pbcn structure, or the tetragonal one where the antipolar shift vanishes.", "barrier_meV_per_formula_unit": {"r²SCAN+rVV10": 98.1, "r²SCAN": 71.7, "PBEsol": 93.8, "HSE06": 59.4}, "HSE06_along_the_band": {"about": "The r²SCAN+rVV10 top is image 8, where the start is 0. HSE06 was run on each inner image whose r²SCAN+rVV10 energy over the start is positive and exceeds 80% of HSE06's at that top, and its highest counts as its top. Its own path wasn't relaxed.", "energy_by_image_meV_per_formula_unit": {"2": 29.0, "3": 41.2, "4": 35.2, "5": 24.4, "6": 19.6, "7": 36.7, "8": 56.1, "9": 59.4, "10": 49.6}}, "another_way": "In r²SCAN+rVV10 this band keeps an antipolar shift halfway, as the Pbcn structure does. A second band to the same state, begun by the tetragonal structure, has a barrier of 85.2 meV per formula unit. So this route's other values aren't for the lowest way to that state.", "polarisation_uC_per_cm2": {"r²SCAN+rVV10": 49.0, "r²SCAN": 47.1, "PBEsol": 49.3, "LDA": 52.0}, "steepest_slope_as_a_field_there_and_back_MV_per_cm": {"r²SCAN+rVV10": [16.5, 14.2], "r²SCAN": [15.8, 11.4], "PBEsol": [15.8, 13.6]}, "reversed_state's_energy_meV_per_formula_unit": {"r²SCAN+rVV10": 29.9, "r²SCAN": 26.8, "PBEsol": 27.2, "LDA": 31.0}, "no_field": "In LDA the band takes another way, or is too irregular for one.", "antipolar_shift_near_halfway_A": {"r²SCAN+rVV10": 0.38, "r²SCAN": 0.39, "PBEsol": 0.38, "LDA": 0.02}, "r²SCAN+rVV10": {"anions'_mean_travel_against_the_cations_A": 0.535, "effective_charge_of_an_anion_over_that_travel_e": -1.94, "images": {"charge_switched_uC_per_cm2": [0.0, 9.5, 19.6, 29.8, 40.2, 45.5, 51.0, 55.5, 63.6, 70.0, 78.7, 88.8, 98.1], "energy_meV_per_formula_unit": [0.0, 14.9, 49.0, 74.6, 84.0, 81.4, 80.3, 89.8, 98.0, 93.1, 73.2, 44.0, 29.9], "largest_force_left_eV_per_A": 0.03}}, "top": {"r²SCAN+rVV10": {"a_b_c_A": [5.494, 5.021, 5.139], "volume_per_cation_site_A3": 35.44, "by_element": {"Ba": {"coordination": 6.4, "bond_A": 2.569, "bader_charge_e": 1.55}, "Hf": {"coordination": 5.7, "bond_A": 2.084, "bader_charge_e": 2.73}, "O": {"coordination": 2.9, "bond_A": 2.086, "bader_charge_e": -1.37}}, "mean_anion_shifts_from_fluorite_A": {"tetragonal_along_a": 0.469, "polar_along_c": -0.065, "antipolar_along_c": 0.314}}, "gap_eV": {"r²SCAN+rVV10": 4.63, "HSE06": 5.71}}}, "across the cation planes": {"motion": "The threefold oxygens go on through a plane of cations, by the Pbcm structure. That moves charge the opposite way to the other two routes.", "barrier_meV_per_formula_unit": {"r²SCAN+rVV10": 158.1, "r²SCAN": 169.7, "PBEsol": 157.8, "LDA": 154.3, "HSE06": 185.2}, "polarisation_uC_per_cm2": {"r²SCAN+rVV10": 64.8, "r²SCAN": 66.3, "PBEsol": 64.9, "LDA": 64.4}, "steepest_slope_as_a_field_there_and_back_MV_per_cm": {"r²SCAN+rVV10": [19.2, 18.1], "r²SCAN": [20.2, 18.7], "PBEsol": [20.1, 18.7], "LDA": [21.4, 19.5]}, "reversed_state's_energy_meV_per_formula_unit": {"r²SCAN+rVV10": -0.1, "r²SCAN": -0.1, "PBEsol": -0.1, "LDA": -0.2}, "r²SCAN+rVV10": {"anions'_mean_travel_against_the_cations_A": 0.669, "effective_charge_of_an_anion_over_that_travel_e": -2.05, "images": {"charge_switched_uC_per_cm2": [0.0, 7.7, 17.8, 29.9, 44.9, 63.8, 83.3, 99.1, 111.6, 121.8, 129.6], "energy_meV_per_formula_unit": [0.0, 10.2, 43.5, 91.8, 137.9, 157.8, 136.8, 88.8, 41.8, 10.1, -0.1], "largest_force_left_eV_per_A": 0.04}}, "top": {"r²SCAN+rVV10": {"a_b_c_A": [5.274, 4.964, 5.0], "volume_per_cation_site_A3": 32.73, "by_element": {"Ba": {"coordination": 7.3, "bond_A": 2.617, "bader_charge_e": 1.52}, "Hf": {"coordination": 6.1, "bond_A": 2.114, "bader_charge_e": 2.71}, "O": {"coordination": 3.0, "bond_A": 2.105, "bader_charge_e": -1.36}}, "mean_anion_shifts_from_fluorite_A": {"tetragonal_along_a": 0.362, "polar_along_c": 0.61, "antipolar_along_c": 0.61}}, "gap_eV": {"r²SCAN+rVV10": 4.12, "HSE06": 5.17}}}}, "easiest_uniform_route": {"r²SCAN+rVV10": "with the layers changing roles or by the tetragonal structure (within 2 meV)", "r²SCAN": "with the layers changing roles", "note": "r²SCAN+rVV10 counts the second band with the layers changing roles. The other methods have only the first bands."}, "lowest_free_path_found": {"search": "PET-MAD relaxed 14 paths, towards 3 reversed states. The one that was kept, by its r²SCAN+rVV10 top, began as the route across the cation planes, taken by single rows of oxygen. It has 7 high summits in PET-MAD, of which r²SCAN+rVV10 refined 3. No path began from the second, lower band with the layers changing roles, which might have led to a lower one.", "barrier_meV_per_formula_unit": {"r²SCAN+rVV10": 55.4, "r²SCAN": 59.3, "PBEsol": 54.2, "LDA": 53.8, "HSE06": 64.6}, "PET-MAD": {"deepest_well_on_the_way_under_both_polar_states_meV_per_formula_unit": 14}, "r²SCAN+rVV10": {"barrier_eV_per_cell": 1.77, "barrier_over_the_lowest_uniform_one": 0.65, "rows_of_oxygen_at_the_top": {"under a fifth of the way": 5, "on their way": 3, "over four fifths of the way": 0}}, "top": {"r²SCAN+rVV10": {"a_b_c_A": [5.242, 4.993, 5.072], "volume_per_cation_site_A3": 33.19, "by_element": {"Ba": {"coordination": 7.0, "bond_A": 2.6, "bader_charge_e": 1.53}, "Hf": {"coordination": 6.6, "bond_A": 2.127, "bader_charge_e": 2.72}, "O": {"coordination": 3.3, "bond_A": 2.124, "bader_charge_e": -1.36}}, "mean_anion_shifts_from_fluorite_A": {"tetragonal_along_a": 0.351, "polar_along_c": 0.442, "antipolar_along_c": 0.446}}, "gap_eV": {"r²SCAN+rVV10": 4.41, "HSE06": 5.49}}}, "changes": {"from": "HfO2, stress-free", "the barrier to uniform reversal by the tetragonal structure, in meV per formula unit": {"r²SCAN+rVV10": 0.0, "r²SCAN": -3.0, "PBEsol": -2.4, "LDA": -0.6, "HSE06": -5.1, "methods_agree_on_the_sign": "too close to tell"}, "the barrier to uniform reversal with the layers changing roles, in meV per formula unit": {"r²SCAN+rVV10": 5.3, "r²SCAN": 6.2, "PBEsol": 3.5, "HSE06": 7.4, "methods_agree_on_the_sign": "yes among these, but there is no value in LDA"}, "the barrier to uniform reversal across the cation planes, in meV per formula unit": {"r²SCAN+rVV10": -9.6, "r²SCAN": -12.3, "PBEsol": -12.7, "LDA": -11.9, "HSE06": -14.9, "methods_agree_on_the_sign": "yes"}, "the barrier on the lowest free path found, in meV per formula unit": {"r²SCAN+rVV10": -5.5, "r²SCAN": -6.1, "PBEsol": -5.8, "LDA": -5.9, "methods_agree_on_the_sign": "yes"}, "the polarisation that reverses by the tetragonal structure, in μC/cm²": {"r²SCAN+rVV10": -5.3, "r²SCAN": -5.5, "PBEsol": -5.4, "LDA": -5.6, "methods_agree_on_the_sign": "yes"}, "the polarisation that reverses across the cation planes, in μC/cm²": {"r²SCAN+rVV10": -3.4, "r²SCAN": -3.0, "PBEsol": -2.8, "LDA": -3.0, "methods_agree_on_the_sign": "yes"}}, "r²SCAN+rVV10_structure_at_the_top_by_the_tetragonal_structure": {"cell_A": [[10.433, 0.0, 0.0], [0.0, 10.156, 0.0], [0.0, 0.0, 10.154]], "fractional_positions": {"Ba": "0.9824 0.9805 0.0008", "Hf": "0.0057 0.0039 0.5282; 0.9959 0.2421 0.2676; 0.0088 0.2578 0.7774; 0.9985 0.5050 0.0294; 0.9984 0.4971 0.5153; 0.9939 0.7522 0.2781; 0.0303 0.7270 0.7631; 0.2476 0.9982 0.2668; 0.2645 0.0084 0.7765; 0.2398 0.2445 0.0259; 0.2416 0.2503 0.5181; 0.2546 0.5025 0.2741; 0.2684 0.5041 0.7828; 0.2476 0.7431 0.0345; 0.2482 0.7571 0.5201; 0.4952 0.0098 0.0271; 0.4916 0.0015 0.5226; 0.4992 0.2422 0.2751; 0.5066 0.2562 0.7692; 0.4988 0.5069 0.0249; 0.4905 0.4983 0.5187; 0.5076 0.7464 0.2778; 0.5087 0.7494 0.7642; 0.7524 0.0057 0.2783; 0.7524 0.0276 0.7586; 0.7355 0.2470 0.0282; 0.7509 0.2610 0.5204; 0.7540 0.5022 0.2778; 0.7654 0.5168 0.7781; 0.7408 0.7444 0.0341; 0.7575 0.7614 0.5290", "O": "0.1414 0.1230 0.1545; 0.0939 0.1340 0.4000; 0.1563 0.1105 0.6372; 0.1198 0.1317 0.8813; 0.0816 0.3566 0.1275; 0.1473 0.3798 0.3858; 0.0883 0.3596 0.6259; 0.1647 0.3704 0.8836; 0.1440 0.6067 0.1451; 0.0988 0.6337 0.4011; 0.1562 0.6175 0.6495; 0.1173 0.6155 0.9013; 0.1142 0.8514 0.1617; 0.1518 0.8884 0.4058; 0.0998 0.8641 0.6415; 0.1712 0.8592 0.8837; 0.3876 0.1362 0.1449; 0.3468 0.1244 0.3950; 0.4006 0.1300 0.6468; 0.3592 0.1381 0.8978; 0.3348 0.3919 0.1291; 0.3976 0.3759 0.3872; 0.3400 0.3810 0.6372; 0.4168 0.3958 0.8799; 0.3941 0.6350 0.1503; 0.3488 0.6261 0.4001; 0.4052 0.6271 0.6481; 0.3630 0.6401 0.8993; 0.3463 0.8929 0.1278; 0.3996 0.8737 0.3904; 0.3515 0.8784 0.6402; 0.4348 0.8969 0.8756; 0.6345 0.1106 0.1480; 0.5964 0.1136 0.3940; 0.6442 0.1393 0.6411; 0.6029 0.1296 0.8953; 0.5798 0.3540 0.1271; 0.6496 0.3621 0.3782; 0.5929 0.3782 0.6330; 0.6647 0.3822 0.8861; 0.6406 0.6090 0.1507; 0.5988 0.6139 0.3973; 0.6581 0.6392 0.6532; 0.6101 0.6375 0.9017; 0.5863 0.8548 0.1249; 0.6519 0.8628 0.3864; 0.6047 0.8857 0.6437; 0.7270 0.8925 0.9000; 0.8707 0.1400 0.1537; 0.8468 0.1276 0.4015; 0.9019 0.1397 0.6432; 0.8481 0.1610 0.8798; 0.8330 0.3928 0.1261; 0.8981 0.3795 0.3845; 0.8387 0.3975 0.6311; 0.9205 0.4132 0.8706; 0.8940 0.6272 0.1522; 0.8470 0.6286 0.4020; 0.9081 0.6329 0.6428; 0.8697 0.6632 0.8958; 0.8367 0.8649 0.1593; 0.9020 0.8827 0.3959; 0.8552 0.8930 0.6454"}}, "notes_on_the_results": {"doubts": ["In LDA the band with the layers changing roles settled on another way than in r²SCAN+rVV10, so its top (79.5 meV per formula unit) isn't counted as this route's barrier."]}, "run_times": ["tighter r²SCAN+rVV10 relaxations of the phases in our DFT code, 5 runs (95 atoms): 55 to 88 s each on 8 vCPUs (AMD EPYC, Intel Xeon).", "one route's r²SCAN+rVV10 relaxations and elastic bands in our DFT code, with starts and steps from PET-MAD, 4 runs (95 atoms): 1,020 to 1,336 s each on 4 vCPUs (AMD EPYC).", "a search for paths with PET-MAD, and its r²SCAN+rVV10 saddles in our DFT code (95 atoms): 1,455 s on 8 vCPUs (AMD EPYC).", "a search for paths with PET-MAD, and its r²SCAN+rVV10 saddles in our DFT code (95 atoms): 1,327 s on 16 vCPUs (AMD EPYC).", "r²SCAN+rVV10 single points in our DFT code, with a search for lower electronic states and Bader charges (95 atoms): 694 s on 16 vCPUs (AMD EPYC).", "the phases, bands and saddle relaxed again in r²SCAN, in our DFT code, with steps from PET-MAD (95 atoms): 1,464 s on 8 vCPUs (AMD EPYC).", "tighter r²SCAN relaxations of the phases in our DFT code (95 atoms): 396 s on 8 vCPUs (Intel Xeon).", "r²SCAN single points in our DFT code, with a search for lower electronic states (95 atoms): 387 s on 16 vCPUs (AMD EPYC).", "the phases, bands and saddle relaxed again in PBEsol, in our DFT code, with steps from PET-MAD (95 atoms): 973 s on 8 vCPUs (AMD EPYC).", "tighter PBEsol relaxations of the phases in our DFT code (95 atoms): 390 s on 8 vCPUs (Intel Xeon).", "PBEsol single points in our DFT code, with a search for lower electronic states (95 atoms): 93 s on 16 vCPUs (AMD EPYC).", "the phases, bands and saddle relaxed again in LDA, in our DFT code, with steps from PET-MAD (95 atoms): 1,927 s on 8 vCPUs (AMD EPYC).", "tighter LDA relaxations of the phases in our DFT code (95 atoms): 140 s on 8 vCPUs (AMD EPYC).", "LDA single points in our DFT code, with a search for lower electronic states (95 atoms): 75 s on 16 vCPUs (AMD EPYC).", "HSE06 single points in our DFT code, with a search for lower electronic states (95 atoms): 88 s on one H200.", "r²SCAN+rVV10 single points in our DFT code, with a search for lower electronic states and Berry phases (95 atoms): 2,087 s on 8 vCPUs (AMD EPYC).", "r²SCAN single points in our DFT code, with a search for lower electronic states and Berry phases (95 atoms): 968 s on 16 vCPUs (AMD EPYC).", "PBEsol single points in our DFT code, with a search for lower electronic states and Berry phases (95 atoms): 278 s on 16 vCPUs (AMD EPYC).", "LDA single points in our DFT code, with a search for lower electronic states and Berry phases (95 atoms): 248 s on 16 vCPUs (AMD EPYC).", "one route's r²SCAN+rVV10 relaxations and elastic bands in our DFT code, with starts and steps from PET-MAD (95 atoms): 655 s on 8 vCPUs (AMD EPYC).", "r²SCAN+rVV10 single points in our DFT code, with a search for lower electronic states (95 atoms): 191 s on 16 vCPUs (Intel Xeon).", "HSE06 single points in our DFT code, with a search for lower electronic states (95 atoms): 81 s on one H100."]}